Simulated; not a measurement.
{"series": "Guests making the same hops into vacancies of amorphous W₂C, in which only the guest changes", "guest": "La", "host": "amorphous W₂C", "what": "One La atom on a site of W, hopping into a vacancy of that site's element beside it. A real glass needn't diffuse by vacancies, which can close up, above all when it's warm.", "method": "Plane-wave PAW DFT in our DFT code, in neutral cells at the host's own lattice, with a Gaussian smearing of 0.1 eV and no vibrational terms. r²SCAN relaxed the atoms to about 0.025 eV/Å, and ran climbing-image elastic bands to 0.06, at the one k-point (¼, ¼, ¼) and without the program's default test that a top has only one unstable direction. Its energies are single points with a search for lower electronic states, on a shifted 2×2×2 mesh, with a smooth cutoff centred on 510 eV, and are extrapolated to no smearing. PBEsol and RPBE have the same structures, scaled to the host's volume in that functional, with no relaxation or search of their own, so a very low barrier can come out negative. They start from r²SCAN's state, or for a foreign guest from V to Ni afresh, with a moment on it.", "search": "The learned potential PET-MAD-S 1.6 tried 24 random vacancies, each with up to three of its nearest like atoms. 24 stayed open at both ends of a hop with a barrier, and each took its easiest such hop. r²SCAN ran 12 of them for the host's own atom, and these are among those that it confirmed. So they aren't a fair sample of all its sites, and probably favour that atom over a guest. A guest starts from that atom's band. The potential also relaxed three bowed paths for it, and r²SCAN ran the lowest that went another way, if that was about as low. Other neighbours' hops, and the vacancy's way back round the guest, weren't tried.", "definitions": "The substitution energy is that of exchanging a host atom for the guest, with both elements as reservoirs. It and the binding count from any lower state to which the host relaxed once its atom was put back (host_settled_by_eV). A vacancy's formation energy is against its own element too. The binding is positive where the guest makes the vacancy cheaper to form. The barrier is the path's top over its start. The activation over the host's own atom is the guest's barrier, less that atom's on the same hop and less the binding. An element's reference is its crystal, relaxed in each functional: double hexagonal close-packed La; body-centred cubic W. A rate is (kT/h) exp(−barrier/kT), with that prefactor assumed, for a guest that is already at the start. It ignores the hop back, and so is no rate of diffusion. Neighbours lie within 0.45 Å of the sum of the two covalent radii. Charges and volumes are Bader's, and are null where the program warned of unstable basins at or beside the guest, and for Be, whose charges proved erratic. Moments are Hirshfeld's, and in a host that is otherwise no magnet a small one on the cell alone may be an artefact. atoms_near lists those within 3.6 Å of the guest, by their x, y and z from it in Å. band is at the one k-point, and gives each image's distance of the guest from its start in Å, and its energy in eV. Of the other bands, an unfinished one was usually stopped as too high, so its top is no saddle, and one to no well ends under 0.05 eV below its top. band's_warnings are the program's own codes. estimated_change_at_a_relaxed_volume_eV comes from the pressures and the bulk modulus, and isn't included in any value.", "lab_check": "This sort of host hasn't been checked. In metallic glasses, changes between guests in the main method's mean activation over the host's own atom missed those in measured activation energies of diffusion by 105% of their size.", "known_errors": "Sites differ, and one guest's barriers in one host scatter by a median 60% of their mean. A missed path leaves a barrier too high. Twice as many bowed paths from another seed moved 48 barriers by a mean of 0.000 eV (0.0% of their mean size). Going from the one k-point to the mesh moved 1309 barriers of voids and vacancies by a mean of 0.05 eV (5% of their mean size), and a 3×3×3 mesh then moved 16 voids' barriers by a mean of 0.02 eV (1% of their mean size). VASP's r²SCAN, on the same structures, differed from 23 barriers by a mean of 0.005 eV (0.5% of their mean size). The test of a top's order left 13 voids' barriers unchanged, 12 of them in metallic glasses. Three more, in trial cells of nitrides, gave no comparison, as the repeat found a lower start. No larger cell was tried.", "the_host": {"cells": "3 periodic cells with no surface, chosen from four or five for a low energy and no strong Bragg peak, though so small a cell can be partly ordered or demixed. Learned potentials quenched them from the melt (NEP89, under 1 GPa, at about 200 and 800 K/ps). The learned PET-MAD-S 1.6 annealed each briefly and kept whichever of 510 or more local disturbances, swaps of unlike atoms among them, lowered it, and r²SCAN relaxed it to about zero stress. Such a glass can still settle further, and a deposited film can be more porous, less pure or crystalline.", "atoms_in_a_cell": {"C": 36, "W": 72}, "in_r²SCAN_without_spin": {"density_g_cm3": 16.52, "one_cell's_rough_bulk_modulus_GPa": 310, "states_at_the_Fermi_level_per_eV_and_atom": 0.44, "mean_Bader_charges_e": {"C": -1.6, "W": 0.8}}}, "over_the_hops": {"on_W_sites": {"substitution_energy_eV": {"count": 4, "mean": {"r²SCAN": 1.07, "PBEsol": 1.11, "RPBE": 1.16}, "r²SCAN's_range": [-0.43, 2.99], "r²SCAN's_standard_error": 0.71, "methods'_agreement_beyond_0.05_eV": {"on_each_member's_sign": {"agree": 4, "disagree": 0}, "on_each_pair's_order": {"agree": 5, "disagree": 0, "too_close_to_tell": 1}}}, "binding_to_the_vacancy_eV": {"count": 2, "mean": {"r²SCAN": 1.59, "PBEsol": 1.49, "RPBE": 1.52}, "r²SCAN's_range": [0.96, 2.22], "r²SCAN's_standard_error": 0.63, "methods'_agreement_beyond_0.05_eV": {"on_each_member's_sign": {"agree": 2, "disagree": 0}, "on_each_pair's_order": {"agree": 1, "disagree": 0}}}, "barrier_eV": {"count": 1, "mean": {"r²SCAN": 0.33, "PBEsol": 0.1, "RPBE": 0.24}, "methods'_agreement_beyond_0.05_eV": {"on_each_member's_sign": {"agree": 1, "disagree": 0}}}, "activation_over_the_host's_own_atom_eV": {"count": 1, "mean": {"r²SCAN": -1.94, "PBEsol": -1.97, "RPBE": -1.87}, "methods'_agreement_beyond_0.05_eV": {"on_each_member's_sign": {"agree": 1, "disagree": 0}}}}}, "hops": [{"hop": 1, "cell": 2, "between_sites_of": "W", "doubts": ["At the start, the guest lies over 1 Å from its place in the hop of the host's own atom.", "Some of these results are doubtful; see the notes after them."], "barrier_eV": {"r²SCAN": 0.33, "PBEsol": 0.1, "RPBE": 0.24}, "end_over_start_eV": {"r²SCAN": 0.33, "PBEsol": 0.1, "RPBE": 0.24}, "substitution_energy_eV": {"r²SCAN": -0.43, "PBEsol": -0.33, "RPBE": -0.35}, "binding_to_the_vacancy_eV": {"r²SCAN": 0.96, "PBEsol": 0.83, "RPBE": 0.85}, "activation_over_the_host's_own_atom_eV": {"r²SCAN": -1.94, "PBEsol": -1.97, "RPBE": -1.87}, "barrier_of_the_host's_own_atom_eV": {"r²SCAN": 1.32, "PBEsol": 1.24, "RPBE": 1.26}, "vacancy's_formation_energy_with_no_guest_eV": {"r²SCAN": 1.78, "PBEsol": 2.27, "RPBE": 1.76}, "log10_of_the_hop's_rate_per_s": {"100 °C": {"r²SCAN": 8.4, "PBEsol": 11.5, "RPBE": 9.6, "spread": 3.1}, "400 °C": {"r²SCAN": 10.7, "PBEsol": 12.4, "RPBE": 11.3, "spread": 1.7}}, "in_r²SCAN": {"with_no_vacancy": {"distance_from_the_site_Å": 0.7, "neighbours": {"C": {"count": 5, "shortest_Å": 2.49, "mean_Å": 2.72}, "W": {"count": 16, "shortest_Å": 3.07, "mean_Å": 3.4}}, "charge_e": 1.46, "volume_Å³": 17.9, "moment_μB": 0.0}, "at_the_start": {"neighbours": {"C": {"count": 6, "shortest_Å": 2.56, "mean_Å": 2.91}, "W": {"count": 15, "shortest_Å": 3.04, "mean_Å": 3.46}}, "charge_e": 1.5, "volume_Å³": 19.1, "moment_μB": 0.0, "atoms_near": "C -0.94 2.19 -0.94; C -1.12 -2.40 0.39; C 2.17 -1.03 -1.31; W 1.10 2.76 -0.63; C 2.49 -0.02 1.75; W -2.91 -1.20 -0.06; C 0.11 -0.20 -3.17; W 0.90 -3.02 0.43; W -1.17 -1.88 2.33; W 0.76 -0.32 3.14; C -0.09 1.63 2.83; W 1.94 1.92 1.91; W 3.31 0.45 -0.27; W -2.82 1.23 -1.37; W 2.02 0.80 -2.60; W -0.57 1.74 -2.94; W 1.00 -2.02 -2.65"}, "at_the_top": {"neighbours": {"C": {"count": 4, "shortest_Å": 2.49, "mean_Å": 2.68}, "W": {"count": 16, "shortest_Å": 3.04, "mean_Å": 3.52}}, "charge_e": 1.46, "volume_Å³": 19.1, "moment_μB": 0.0, "atoms_near": "C -0.18 1.80 -1.70; C 0.71 0.93 2.31; C -0.27 -2.54 -0.53; C -1.43 2.41 1.11; W 1.93 2.00 -1.24; W -0.46 -2.62 1.53; W -2.25 -1.99 -0.79; W -2.13 0.67 -2.17; W 1.57 -1.28 2.50; W 2.68 1.19 1.39; W 0.59 3.03 1.13"}, "moving_most_across_the_top": "the guest", "at_the_end": {"neighbours": {"C": {"count": 4, "shortest_Å": 2.49, "mean_Å": 2.68}, "W": {"count": 16, "shortest_Å": 3.04, "mean_Å": 3.52}}, "charge_e": 1.46, "volume_Å³": 19.1, "moment_μB": 0.0}, "jump_Å": 1.17, "neighbours_left_behind": 7, "other_atoms_that_moved_over_1_Å": [], "band": [[0.0, 0.0], [0.1, 0.01], [0.1, 0.02], [0.2, 0.04], [0.3, 0.08], [0.4, 0.13], [0.6, 0.21], [0.7, 0.28], [0.8, 0.31], [1.1, 0.33], [1.2, 0.33]], "band's_warnings": ["barrier_unreliable"], "moved_with_spin": false, "rise_in_the_cell's_pressure_from_start_to_top_GPa": -0.98, "estimated_change_at_a_relaxed_volume_eV": {"barrier": 0.04}}, "notes_on_the_results": {"doubts": ["The end lies under 0.05 eV below the top, on the band or in the single points, so the guest may fall straight back."]}}, {"hop": 2, "cell": 2, "between_sites_of": "W", "no_barrier": "From both sites the guest relaxed to within 1 Å of one place, so it makes no hop between them.", "no_binding": "The guest's places with and without the vacancy are 1.6 Å apart, so the difference between two sites might count as binding.", "doubts": ["At the start, the guest lies over 1 Å from its place in the hop of the host's own atom."], "substitution_energy_eV": {"r²SCAN": 2.99, "PBEsol": 2.96, "RPBE": 2.89}, "barrier_of_the_host's_own_atom_eV": {"r²SCAN": 1.02, "PBEsol": 0.95, "RPBE": 0.97}, "vacancy's_formation_energy_with_no_guest_eV": {"r²SCAN": -0.14, "PBEsol": 0.26, "RPBE": -0.09}, "in_r²SCAN": {"with_no_vacancy": {"distance_from_the_site_Å": 0.9, "neighbours": {"C": {"count": 5, "shortest_Å": 2.52, "mean_Å": 2.75}, "W": {"count": 13, "shortest_Å": 2.7, "mean_Å": 3.18}}, "charge_e": 0.95, "volume_Å³": 17.0, "moment_μB": 0.0}, "at_the_start": {"neighbours": {"C": {"count": 4, "shortest_Å": 2.34, "mean_Å": 2.64}, "W": {"count": 17, "shortest_Å": 2.49, "mean_Å": 3.51}}, "charge_e": 1.28, "volume_Å³": 18.4, "moment_μB": 0.0, "atoms_near": "C -0.01 -0.34 -2.31; W 0.09 0.15 2.49; C -1.25 -1.47 1.71; C 2.05 1.70 -0.08; W 1.06 1.58 -2.20; C -2.87 -0.41 -0.60; W -1.94 -2.42 -0.17; W -1.96 0.39 -2.56; W 0.39 -2.89 1.74; W 1.90 -1.36 -2.56; W -3.10 -0.47 1.56; W 1.03 3.30 0.66; W 2.75 1.32 1.80; W 3.41 0.43 -0.92"}}}, {"hop": 3, "cell": 3, "between_sites_of": "W", "no_barrier": "From both sites the guest relaxed to within 1 Å of one place, so it makes no hop between them.", "no_binding": "Beside the vacancy the guest led to an arrangement that is lower for the host's own atom too, and that gain would count as binding.", "substitution_energy_eV": {"r²SCAN": 0.89, "PBEsol": 0.87, "RPBE": 0.99}, "barrier_of_the_host's_own_atom_eV": {"r²SCAN": 0.36, "PBEsol": 0.34, "RPBE": 0.36}, "vacancy's_formation_energy_with_no_guest_eV": {"r²SCAN": 1.84, "PBEsol": 2.07, "RPBE": 1.82}, "in_r²SCAN": {"with_no_vacancy": {"distance_from_the_site_Å": 0.8, "neighbours": {"C": {"count": 4, "shortest_Å": 2.49, "mean_Å": 2.78}, "W": {"count": 16, "shortest_Å": 2.55, "mean_Å": 3.38}}, "charge_e": 1.15, "volume_Å³": 18.0, "moment_μB": 0.0}, "at_the_start": {"neighbours": {"C": {"count": 5, "shortest_Å": 2.67, "mean_Å": 2.84}, "W": {"count": 16, "shortest_Å": 3.11, "mean_Å": 3.48}}, "charge_e": 1.5, "volume_Å³": 19.0, "moment_μB": 0.0, "atoms_near": "C -1.80 1.84 0.71; C 2.10 0.88 1.43; C -0.10 -0.85 -2.63; C 1.54 -2.41 0.13; W 2.92 0.98 -0.46; W 2.27 -1.17 1.89; C -2.74 -1.50 -0.75; W -2.22 -1.98 1.23; W -1.32 0.94 -2.81; W -3.27 0.50 -0.17; W -2.09 0.83 2.49; W 1.20 2.75 -1.49; W -1.25 -2.50 -1.95; W -0.34 -1.14 3.22; W -1.70 2.88 -1.09"}}}, {"hop": 4, "cell": 3, "between_sites_of": "W", "no_barrier": "From both sites the guest relaxed to within 1 Å of one place, so it makes no hop between them.", "doubts": ["Some of these results are doubtful; see the notes after them."], "substitution_energy_eV": {"r²SCAN": 0.84, "PBEsol": 0.94, "RPBE": 1.09}, "binding_to_the_vacancy_eV": {"r²SCAN": 2.22, "PBEsol": 2.16, "RPBE": 2.18}, "barrier_of_the_host's_own_atom_eV": {"r²SCAN": 0.66, "PBEsol": 0.6, "RPBE": 0.65}, "vacancy's_formation_energy_with_no_guest_eV": {"r²SCAN": 0.94, "PBEsol": 1.28, "RPBE": 0.91}, "in_r²SCAN": {"with_no_vacancy": {"distance_from_the_site_Å": 0.5, "neighbours": {"C": {"count": 4, "shortest_Å": 2.55, "mean_Å": 2.66}, "W": {"count": 15, "shortest_Å": 2.81, "mean_Å": 3.36}}, "charge_e": 1.31, "volume_Å³": 18.0, "moment_μB": 0.0}, "at_the_start": {"neighbours": {"C": {"count": 5, "shortest_Å": 2.51, "mean_Å": 2.77}, "W": {"count": 15, "shortest_Å": 2.89, "mean_Å": 3.47}}, "charge_e": 1.41, "volume_Å³": 19.0, "moment_μB": 0.0, "atoms_near": "C -0.72 -0.79 2.27; C 1.16 2.01 -1.25; C -2.07 0.91 -1.50; W 0.02 -2.79 -0.76; C 2.86 -0.48 0.10; W 0.73 2.88 0.66; C -2.09 -2.25 -0.13; W -1.43 -0.65 -2.77; W 0.15 0.80 3.19; W 2.27 -2.42 0.53; W -0.66 2.42 -2.29; W -3.30 -0.54 -0.64; W 2.71 0.21 2.05; W 0.96 -1.93 2.64; W 3.07 1.62 -0.38; W 1.51 0.87 -3.03; W -2.45 -1.76 1.95"}}, "notes_on_the_results": {"doubts": ["At the start, a host atom lies over 1 Å from its place in the hop of the host's own atom."]}}], "run_times": ["r²SCAN relaxations and elastic bands in our DFT code, for a hop into a vacancy, 4 runs (107 atoms): 27 to 54 s each on one H200.", "searches for lower electronic states, and single points in r²SCAN, PBEsol and RPBE, in our DFT code, 7 runs (107 to 108 atoms): 27 to 97 s each on one H200.", "a search for paths on the learned potential PET-MAD-S 1.6, 4 runs (107 atoms): 43 to 519 s each on 4 vCPUs (AMD EPYC).", "r²SCAN relaxations and elastic bands in our DFT code, for a hop into a vacancy, 4 runs (107 atoms): 18 to 31 s each on one H100.", "searches for lower electronic states, and single points in r²SCAN, PBEsol and RPBE, in our DFT code, 8 runs (107 to 108 atoms): 29 to 93 s each on one H100.", "r²SCAN relaxations in our DFT code, of a guest on the host's site, 4 runs (108 atoms): 187 to 992 s each on 8 vCPUs (Intel Xeon).", "r²SCAN relaxation of an element's crystal in our DFT code, 2 runs (1 to 4 atoms): 9 to 338 s each on 8 vCPUs (AMD EPYC).", "PBEsol relaxation of an element's crystal in our DFT code, 2 runs (1 to 4 atoms): 7 to 19 s each on 8 vCPUs (AMD EPYC).", "RPBE relaxation of an element's crystal in our DFT code, 2 runs (1 to 4 atoms): 8 to 20 s each on 8 vCPUs (AMD EPYC)."]}